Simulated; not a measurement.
{"formula": "TiNb5", "space_group": "Cmmm", "property": "plasma frequency and Fermi velocity", "method": {"name": "r²SCAN", "program": "The DFT code and BoltzTraP2 26.3.1", "known_error": "In our tests on 28 metals, its plasma frequencies missed the measured ones by 13% in the median and were mostly too high, most of all in the magnets Fe and FeSn, at 1.7 and 2.6 times the measured."}, "notes": ["BoltzTraP2 interpolated the bands from 2194 irreducible k-points. The sums over the Fermi surface are at 300 K, without spin–orbit coupling. The plasma frequency is Drude's, unscreened. All electrons are taken to have one mean free path λ, which isn't calculated. Correlations that make electrons heavier are left out."], "structure": {"cell": {"a": 4.658, "b": 13.899, "c": 3.309}, "sites": [["Ti", "2a", 0, 0, 0], ["Nb", "2c", 0.5, 0, 0.5], ["Nb", "4i", 0, 0.3373, 0], ["Nb", "4j", 0, 0.1701, 0.5]], "relaxed_in": "r²SCAN", "starting_structure": "a calculated one from the Alexandria database"}, "values": {"plasma_frequency_eV": 6.21, "rms_fermi_velocity_1e5_m_per_s": 4.28, "resistivity_times_mean_free_path_1e-16_ohm_m2": 5.99, "lowest_plasma_frequency_eV": 5.68, "highest_plasma_frequency_eV": 7.11, "resistivity_times_mean_free_path_along_best_axis_1e-16_ohm_m2": 4.52, "resistivity_times_mean_free_path_along_worst_axis_1e-16_ohm_m2": 7.19}, "ground_state": {"method": "r²SCAN", "program": "dft", "energy_above_hull_meV_per_atom": 20, "magnetic_order": "none"}, "notes_on_the_results": {"notes": ["The plasma frequency is 7.11 eV along c, 5.75 along b and 5.68 along a, with a root mean square of 6.21. On their own k-mesh, these sums have 1.44 states per eV and atom at the Fermi level.", "The resistivity times λ is 4.52 × 10⁻¹⁶ Ω m² along c, 7.12 along b and 7.19 along a, with a harmonic mean of 5.99."]}, "run_times": {"this_property": ["r²SCAN single point with band energies (6 atoms, 384 k-points, bands at 132 k-points): 18 s on 4 vCPUs (Intel Xeon).", "r²SCAN single point with band energies, 7 runs (6 atoms, 384 k-points): from 4 s (bands at 320 k-points) to 24 s (bands at 822 k-points) on 16 vCPUs, summing to 98 s.", "BoltzTraP2, band interpolation and Boltzmann transport, 4 runs (6 atoms, 9 bands): from 10 s (318 irreducible k-points) to 40 s (2,194 irreducible k-points) on 4 vCPUs (AMD EPYC), summing to 72 s.", "Together these used 32 vCPU-minutes."]}}